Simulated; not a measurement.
{"series": "Capture at the (0/-1) level of defects on a site of O in wurtzite ZnO", "what_changes": "the atom that is put in", "about": "These values are gathered from the members' own records, and the series may have further members that aren't given here. A pair of members is compared in the methods that have both. The methods disagree on it if two put it in opposite orders, each by more than any stated margin, and it's otherwise too close to tell if one is within that margin. Signs are counted likewise. A percentage is null where the mean size is within the margin. Agreement between methods doesn't show that they're right.", "quantities": [{"quantity": "the level above the valence band, in eV", "methods_and_checks": ["DFT, in supercells of 120 to 224 sites, with the screened hybrid HSE06, r²SCAN with 1/ε∞ of exact exchange (DD-r²SCAN), the middle-range hybrid HISS and plain r²SCAN. Each has its own band edges and its own curves, along the line between the two charges' minima. A small v is a vacancy. HSE06's levels passed their lab check, missing 55 measured ones, mostly in Si, Ge and GaN, by 0.13 eV on average (10% of the gap), while HISS's and r²SCAN's failed it. HSE06's differences within a host missed by 0.14 eV, nearly their own mean size, its only three in oxides were about 0.4 eV too shallow, and no gate oxide or silicon nitride was checked."], "members": [{"member": "C_O", "note": "It's outside the gap in r²SCAN.", "HSE06": 2.2, "DD-r²SCAN": 2.7, "HISS": 2.82, "r²SCAN": 1.3}, {"member": "N_O", "note": "Its own record has further notes.", "HSE06": 1.4, "DD-r²SCAN": 1.94, "HISS": 1.99, "r²SCAN": 0.66}, {"member": "P_O", "HSE06": 1.79, "DD-r²SCAN": 2.25, "HISS": 2.32, "r²SCAN": 0.99}, {"member": "As_O", "HSE06": 1.97, "DD-r²SCAN": 2.43, "HISS": 2.51, "r²SCAN": 1.14}], "agreement": {"margin": 0.03, "all methods": {"on_each_member's_sign": {"agree": 4, "disagree": 0}, "on_each_pair's_order": {"agree": 6, "disagree": 0}}, "DD-r²SCAN against HSE06": {"on_each_member's_sign": {"agree": 4, "disagree": 0}, "on_each_pair's_order": {"agree": 6, "disagree": 0}, "mean_difference": 0.49, "mean_absolute_difference_as_percent_of_the_mean_size": 26.6, "mean_absolute_difference_in_changes_between_members_as_percent_of_their_mean_size": 10.9}, "HISS against HSE06": {"on_each_member's_sign": {"agree": 4, "disagree": 0}, "on_each_pair's_order": {"agree": 6, "disagree": 0}, "mean_difference": 0.57, "mean_absolute_difference_as_percent_of_the_mean_size": 31.0, "mean_absolute_difference_in_changes_between_members_as_percent_of_their_mean_size": 12.4}, "r²SCAN against HSE06": {"on_each_member's_sign": {"agree": 4, "disagree": 0}, "on_each_pair's_order": {"agree": 6, "disagree": 0}, "mean_difference": -0.818, "mean_absolute_difference_as_percent_of_the_mean_size": 44.4, "mean_absolute_difference_in_changes_between_members_as_percent_of_their_mean_size": 19.8}}}, {"quantity": "the mean of the two charges' relaxation energies, in eV", "methods_and_checks": ["DFT, in supercells of 120 to 224 sites, with the screened hybrid HSE06, r²SCAN with 1/ε∞ of exact exchange (DD-r²SCAN), the middle-range hybrid HISS and plain r²SCAN. Each has its own band edges and its own curves, along the line between the two charges' minima. A small v is a vacancy. These missed their lab check: 20 in HSE06, mostly in GaN, were too large by 0.17 eV on average (53% of their mean), as an offset and not a factor, though changes within a host were good to 28%."], "members": [{"member": "C_O", "HSE06": 0.72, "HISS": 0.85, "r²SCAN": 0.56}, {"member": "N_O", "note": "Its own record has further notes.", "HSE06": 0.71, "DD-r²SCAN": 0.81, "HISS": 0.92, "r²SCAN": 0.48}, {"member": "P_O", "HSE06": 0.63, "DD-r²SCAN": 0.66, "HISS": 0.74, "r²SCAN": 0.51}, {"member": "As_O", "HSE06": 0.63, "DD-r²SCAN": 0.66, "HISS": 0.71, "r²SCAN": 0.52}]}, {"quantity": "the classical barrier to capturing an electron, in eV, where the level is in the gap and the curves give one under 2.5", "methods_and_checks": ["DFT, in supercells of 120 to 224 sites, with the screened hybrid HSE06, r²SCAN with 1/ε∞ of exact exchange (DD-r²SCAN), the middle-range hybrid HISS and plain r²SCAN. Each has its own band edges and its own curves, along the line between the two charges' minima. A small v is a vacancy. These missed their lab check: half of 16 in HSE06 were 0.12 to 2.3 eV where the measured activation energy is under 0.09, so a high one doesn't show that the real capture is slow."], "members": [{"member": "C_O", "HSE06": 0.05, "DD-r²SCAN": 0.0, "HISS": 0.01}, {"member": "N_O", "note": "Its own record has further notes.", "HSE06": 0.05, "DD-r²SCAN": 0.07, "HISS": 0.05, "r²SCAN": 0.0}, {"member": "P_O", "HSE06": 0.01, "DD-r²SCAN": 0.07, "HISS": 0.04, "r²SCAN": 0.03}, {"member": "As_O", "HSE06": 0.0, "DD-r²SCAN": 0.03, "HISS": 0.02, "r²SCAN": 0.08}], "agreement": {"margin": 0.03, "all methods": {"on_each_member's_sign": {"agree": 0, "disagree": 0, "too_close_to_tell": 4}, "on_each_pair's_order": {"agree": 0, "disagree": 3, "too_close_to_tell": 3}}, "DD-r²SCAN against HSE06": {"on_each_member's_sign": {"disagree": 0, "too_close_to_tell": 3}, "on_each_pair's_order": {"too_close_to_tell": 4}, "mean_difference": 0.015, "mean_absolute_difference_as_percent_of_the_mean_size": null, "mean_absolute_difference_in_changes_between_members_as_percent_of_their_mean_size": 178.9}, "HISS against HSE06": {"on_each_member's_sign": {"disagree": 0, "too_close_to_tell": 3}, "on_each_pair's_order": {"agree": 0, "disagree": 0, "too_close_to_tell": 6}, "mean_difference": 0.0025, "mean_absolute_difference_as_percent_of_the_mean_size": null, "mean_absolute_difference_in_changes_between_members_as_percent_of_their_mean_size": 121.1}, "r²SCAN against HSE06": {"on_each_member's_sign": {"agree": 0, "disagree": 0, "too_close_to_tell": 3}, "on_each_pair's_order": {"agree": 0, "too_close_to_tell": 2}, "mean_difference": 0.0167, "mean_absolute_difference_as_percent_of_the_mean_size": null, "mean_absolute_difference_in_changes_between_members_as_percent_of_their_mean_size": 260.0}}}, {"quantity": "the classical barrier to capturing a hole, in eV, where the level is in the gap and the curves give one under 2.5", "methods_and_checks": ["DFT, in supercells of 120 to 224 sites, with the screened hybrid HSE06, r²SCAN with 1/ε∞ of exact exchange (DD-r²SCAN), the middle-range hybrid HISS and plain r²SCAN. Each has its own band edges and its own curves, along the line between the two charges' minima. A small v is a vacancy. These missed their lab check: half of 16 in HSE06 were 0.12 to 2.3 eV where the measured activation energy is under 0.09, so a high one doesn't show that the real capture is slow."], "members": [{"member": "C_O", "note": "HSE06's, DD-r²SCAN's and HISS's rest on an extended curve."}, {"member": "N_O", "note": "Its own record has further notes. HSE06's, DD-r²SCAN's, HISS's and r²SCAN's rest on an extended curve.", "r²SCAN": 0.04}, {"member": "P_O", "note": "HSE06's, DD-r²SCAN's, HISS's and r²SCAN's rest on an extended curve."}, {"member": "As_O", "note": "HSE06's, DD-r²SCAN's, HISS's and r²SCAN's rest on an extended curve."}]}]}